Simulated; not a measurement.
{"material": "amorphous Al₇₀Zr₂₄Si₆ oxynitride with 50% N", "nominal_atomic_percent": {"Al": 30.17, "N": 28.45, "O": 28.45, "Si": 2.59, "Zr": 10.34}, "how_its_cells_were_made": "The learned potential PET-MAD-S 1.6 cooled 6 melts of about 101 atoms (starting temperature 3400 to 4100 K) at 76 to 89 K/ps, with its pressure corrected to DFT's, to 45% of their starting temperature, and then to 300 K in a few ps. VASP, in r²SCAN+rVV10 without spin, then relaxed each glass's atoms and volume at 0 K. Springs kept the hot anions from pairing. So fast a quench leaves more disorder than a real glass has, and the composition may really crystallise or unmix.", "cell": "Number 2 of 6. One cell's values scatter about the glass's.", "atoms_in_the_cell": {"Al": 31, "N": 29, "O": 29, "Si": 2, "Zr": 11}, "structure": {"method": "A learned potential's quench, last relaxed in r²SCAN+rVV10 by our DFT code.", "cubic_cell_side_angstrom": 10.528, "positions_angstrom": {"Al": [[9.97, 5.44, 5.69], [2.14, 8.08, 7.46], [9.86, 5.63, 8.45], [5.89, 0.8, 4.49], [2.91, 2.51, 7.79], [4.09, 10.28, 8.76], [10.47, 2.89, 7.0], [4.44, 6.95, 5.66], [9.54, 9.6, 10.16], [7.43, 3.47, 8.07], [7.68, 7.12, 4.83], [1.84, 5.52, 7.74], [5.11, 2.47, 2.31], [0.75, 1.41, 9.59], [2.37, 2.06, 1.79], [3.46, 7.72, 0.39], [5.13, 2.51, 9.9], [0.52, 7.05, 10.43], [4.44, 10.42, 1.16], [6.16, 9.32, 6.47], [1.58, 7.63, 4.64], [0.16, 2.91, 3.6], [1.22, 0.05, 6.73], [1.23, 9.65, 1.5], [7.16, 6.43, 7.38], [7.07, 5.43, 10.06], [6.28, 8.74, 9.78], [8.68, 0.7, 2.29], [10.09, 8.15, 7.43], [5.78, 7.88, 2.24], [2.97, 2.06, 4.77]], "N": [[7.71, 10.24, 10.09], [4.39, 1.51, 3.71], [8.97, 6.72, 7.02], [4.44, 9.18, 10.31], [1.13, 2.63, 0.48], [0.88, 7.1, 8.47], [7.49, 0.58, 3.64], [9.73, 9.71, 8.29], [5.61, 1.36, 0.89], [2.73, 0.26, 1.82], [6.97, 6.83, 3.14], [6.83, 2.1, 9.15], [3.71, 3.39, 1.44], [0.88, 8.63, 6.11], [0.71, 6.02, 4.44], [0.32, 4.67, 7.18], [3.56, 3.06, 6.15], [1.43, 9.0, 3.34], [6.2, 4.7, 7.19], [3.33, 6.62, 7.16], [0.35, 5.2, 10.2], [3.86, 1.56, 9.01], [1.21, 1.71, 7.73], [5.88, 3.93, 3.14], [6.34, 6.89, 9.06], [9.64, 9.7, 1.9], [6.26, 7.49, 6.04], [8.41, 4.65, 9.07], [9.95, 4.2, 2.54]], "O": [[0.63, 10.4, 10.45], [9.62, 2.01, 9.42], [10.13, 0.45, 5.82], [8.95, 8.19, 4.17], [9.97, 1.33, 3.37], [10.37, 6.76, 1.91], [1.88, 2.66, 3.47], [6.86, 8.16, 0.9], [2.26, 0.52, 5.26], [7.57, 10.41, 6.36], [10.07, 3.16, 5.22], [7.94, 5.26, 1.02], [3.33, 6.21, 10.04], [1.77, 8.11, 0.65], [5.06, 10.02, 5.32], [4.37, 6.92, 1.75], [5.7, 9.6, 8.14], [2.68, 9.71, 7.81], [9.45, 7.85, 10.41], [8.65, 2.49, 7.12], [2.79, 4.21, 8.6], [4.36, 5.49, 4.65], [2.01, 5.34, 2.13], [8.23, 1.97, 1.13], [5.55, 4.34, 9.98], [4.98, 9.4, 2.58], [3.36, 7.94, 4.69], [6.54, 2.18, 5.52], [8.35, 5.39, 4.85]], "Si": [[0.49, 5.56, 2.82], [7.14, 1.24, 0.07]], "Zr": [[7.68, 4.86, 2.95], [8.3, 0.57, 8.14], [2.2, 4.36, 0.14], [10.26, 9.7, 4.17], [5.32, 3.77, 5.52], [8.68, 7.85, 1.9], [4.67, 5.67, 8.58], [4.08, 5.14, 2.68], [8.52, 1.54, 5.15], [3.35, 9.91, 3.85], [9.6, 3.65, 0.25]]}}, "density": {"method": "The volume that VASP's r²SCAN+rVV10 gave after the learned potential's quench.", "known_error": "It was 4% from the measured density (root mean square) in 45 oxide glasses and dense films.", "g_per_cm3": 3.94}, "thermal_conductivity": {"method": "Calculated by the harmonic theory of Allen and Feldman, in r²SCAN+rVV10 without spin, by our plane-wave PAW DFT code. That relaxed the cell's atoms again at its volume, to 0.003 eV/Å, and found its force constants by perturbation theory, at 500 eV and Γ. They were interpolated to 4×4×4 wavevectors, with the long-ranged forces of the Born charges. A mode's diffusivity sums its couplings to the others by the heat flux, and we gave that sum's delta function a Gaussian's standard deviation of 1.4 meV, which is four spacings of the lower half of the modes. The modes have Bose–Einstein statistics, and the structure is frozen at every temperature. Anharmonicity, the long free paths of sound waves, any electrons' heat and a film's interfaces are left out.", "known_error": "It usually reads low, and it failed its check on films. For about 55 bulk oxide glasses at room temperature, it gave a median 0.8 of the measured value, and 0.65 to 1.1 for eight in ten. About a quarter of those were measured as diffusivities, which we multiplied by our own heat capacities. For 19 oxide and nitride films the median was 0.8 too, but that range was 0.5 to 1.6, and it predicted the changes between one laboratory's films no better than assuming none. In–Zn and In–Ga–Zn oxides read 0.45 to 0.75, and no oxide of Hf or Zr could be checked. Other temperatures are nearly unchecked, and the cold values can be much lower still, as Si₃N₄'s was at 100 K.", "at_300_k_w_per_m_k": 1.2, "along_x_y_and_z_at_300_k_w_per_m_k": [1.21, 1.19, 1.21], "by_temperature_w_per_m_k": {"100 K": 0.469, "150 K": 0.735, "200 K": 0.941, "250 K": 1.09, "300 K": 1.2, "400 K": 1.35, "500 K": 1.43, "600 K": 1.48}}, "dielectric_response": {"method": "Perturbation theory in r²SCAN+rVV10 by our DFT code, on a shifted 2×2×2 mesh, with the ions' part from the harmonic modes at Γ. One soft mode can dominate that part in a cell.", "known_error": "These weren't themselves checked against measurements. In 356 oxide cells both constants were a median 2% above those of a method in VASP, whose static constant erred by about 25% against measured oxides. That one was 1.6 to 1.8 times too high for five of nine films with much La or Zr, and only 0.4 to 0.6 of the four highest measured constants, those of Nb₂O₅, SrTa₂O₆, LaLuO₃ and a bismuth borate.", "electronic_dielectric_constant": 4.39, "static_dielectric_constant": 14.8, "mean_born_charges_e": {"Al": 2.79, "N": -2.65, "O": -2.29, "Si": 3.18, "Zr": 4.58}}, "run_times": ["r²SCAN+rVV10 relaxation, perturbation theory with a field and Allen–Feldman sums in our DFT code (102 atoms): 332 s on 16 vCPUs (AMD EPYC)."]}